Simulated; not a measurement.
{"series": "dissociative adsorption, as the crystal changes (reaction: SiH₂I₂(g) → SiH₂I* + I*; face: (001)-2×1; cover of the other sites: H; site: the two atoms of one dimer)", "what_changes": "the crystal", "about": "These values are gathered from the members' own records, and the series may have further members that aren't given here. A pair of members is compared in the methods that have both. The methods disagree on it if two put it in opposite orders, each by more than any stated margin, and it's otherwise too close to tell if one is within that margin. Signs are counted likewise. A percentage is null where the mean size is within the margin. Agreement between methods doesn't show that they're right.", "quantities": [{"quantity": "the adsorption energy, in eV", "methods_and_checks": ["Plane-wave PAW DFT on slabs in the DFT code, with no zero-point terms. A learned potential proposed the structures, r²SCAN+rVV10 converged them, and any other method is a single point on those. This sort of step missed our check against measurements. Against 3 measured activation energies of hydrides' and HCl's sticking on Si(001) and Ge(001), with zero-point terms added and the lowest of our mechanisms for each, r²SCAN+rVV10 was off by 0.33 eV on average (98% of their mean size), and too low in each. On the same structures the error was 0.26 eV (77%) in HSE06-D3(BJ), 0.21 eV (62%) in rev-vdW-DF2, 0.19 eV (57%) in RPBE. An apparent activation energy of sticking is only a rough measure of the saddle's energy from the gas. RPBE has no dispersion term, so can put a state that dispersion binds, as it does a large adsorbed molecule, far too high. The methods' agreement is therefore also counted without it. A value “on a cluster” is a hybrid's on the slab, corrected to the named method on a cluster that is cut from it, and so isn't independent of that hybrid's."], "members": [{"member": "Ge, at the two atoms of one dimer (bare Ge and bare Ge)", "r²SCAN+rVV10": -0.66, "HSE06-D3(BJ)": -0.92, "rev-vdW-DF2": -0.61, "RPBE": 0.2, "ωB97M-V on a cluster": -0.84}, {"member": "Si, at the two atoms of one dimer (bare Si and bare Si)", "r²SCAN+rVV10": -0.66, "HSE06-D3(BJ)": -0.91, "rev-vdW-DF2": -0.65, "RPBE": 0.0, "ωB97M-V on a cluster": -0.81}], "agreement": {"margin": 0.03, "all methods but RPBE and ωB97M-V on a cluster": {"on_each_member's_sign": {"agree": 2, "disagree": 0}, "on_each_pair's_order": {"agree": 0, "disagree": 0, "too_close_to_tell": 1}}, "all methods": {"on_each_member's_sign": {"agree": 0, "disagree": 1, "too_close_to_tell": 1}, "on_each_pair's_order": {"agree": 0, "disagree": 0, "too_close_to_tell": 1}}, "HSE06-D3(BJ) against r²SCAN+rVV10": {"on_each_member's_sign": {"agree": 2, "disagree": 0}, "on_each_pair's_order": {"agree": 0, "disagree": 0, "too_close_to_tell": 1}, "mean_difference": -0.255, "mean_absolute_difference_as_percent_of_the_mean_size": 38.6, "mean_absolute_difference_in_changes_between_members_as_percent_of_their_mean_size": null}, "rev-vdW-DF2 against r²SCAN+rVV10": {"on_each_member's_sign": {"agree": 2, "disagree": 0}, "on_each_pair's_order": {"agree": 0, "disagree": 0, "too_close_to_tell": 1}, "mean_difference": 0.03, "mean_absolute_difference_as_percent_of_the_mean_size": 4.5, "mean_absolute_difference_in_changes_between_members_as_percent_of_their_mean_size": null}, "RPBE against r²SCAN+rVV10": {"on_each_member's_sign": {"agree": 0, "disagree": 1, "too_close_to_tell": 1}, "on_each_pair's_order": {"agree": 0, "disagree": 0, "too_close_to_tell": 1}, "mean_difference": 0.76, "mean_absolute_difference_as_percent_of_the_mean_size": 115.2, "mean_absolute_difference_in_changes_between_members_as_percent_of_their_mean_size": null}, "ωB97M-V on a cluster against r²SCAN+rVV10": {"on_each_member's_sign": {"agree": 2, "disagree": 0}, "on_each_pair's_order": {"agree": 0, "disagree": 0, "too_close_to_tell": 1}, "mean_difference": -0.165, "mean_absolute_difference_as_percent_of_the_mean_size": 25.0, "mean_absolute_difference_in_changes_between_members_as_percent_of_their_mean_size": null}}}, {"quantity": "the reaction energy, in eV", "methods_and_checks": ["Plane-wave PAW DFT on slabs in the DFT code, with no zero-point terms. A learned potential proposed the structures, r²SCAN+rVV10 converged them, and any other method is a single point on those. This sort of step missed our check against measurements. Against 3 measured activation energies of hydrides' and HCl's sticking on Si(001) and Ge(001), with zero-point terms added and the lowest of our mechanisms for each, r²SCAN+rVV10 was off by 0.33 eV on average (98% of their mean size), and too low in each. On the same structures the error was 0.26 eV (77%) in HSE06-D3(BJ), 0.21 eV (62%) in rev-vdW-DF2, 0.19 eV (57%) in RPBE. An apparent activation energy of sticking is only a rough measure of the saddle's energy from the gas. RPBE has no dispersion term, so can put a state that dispersion binds, as it does a large adsorbed molecule, far too high. The methods' agreement is therefore also counted without it. A value “on a cluster” is a hybrid's on the slab, corrected to the named method on a cluster that is cut from it, and so isn't independent of that hybrid's."], "members": [{"member": "Ge, at the two atoms of one dimer (bare Ge and bare Ge)", "r²SCAN+rVV10": -2.16, "HSE06-D3(BJ)": -2.45, "rev-vdW-DF2": -1.81, "RPBE": -1.11, "ωB97M-V on a cluster": -2.34}, {"member": "Si, at the two atoms of one dimer (bare Si and bare Si)", "r²SCAN+rVV10": -2.77, "HSE06-D3(BJ)": -3.06, "rev-vdW-DF2": -2.59, "RPBE": -1.82, "ωB97M-V on a cluster": -2.94}], "agreement": {"margin": 0.03, "all methods but RPBE and ωB97M-V on a cluster": {"on_each_member's_sign": {"agree": 2, "disagree": 0}, "on_each_pair's_order": {"agree": 1, "disagree": 0}}, "all methods": {"on_each_member's_sign": {"agree": 2, "disagree": 0}, "on_each_pair's_order": {"agree": 1, "disagree": 0}}, "HSE06-D3(BJ) against r²SCAN+rVV10": {"on_each_member's_sign": {"agree": 2, "disagree": 0}, "on_each_pair's_order": {"agree": 1, "disagree": 0}, "mean_difference": -0.29, "mean_absolute_difference_as_percent_of_the_mean_size": 11.8, "mean_absolute_difference_in_changes_between_members_as_percent_of_their_mean_size": 0.0}, "rev-vdW-DF2 against r²SCAN+rVV10": {"on_each_member's_sign": {"agree": 2, "disagree": 0}, "on_each_pair's_order": {"agree": 1, "disagree": 0}, "mean_difference": 0.265, "mean_absolute_difference_as_percent_of_the_mean_size": 10.8, "mean_absolute_difference_in_changes_between_members_as_percent_of_their_mean_size": 27.9}, "RPBE against r²SCAN+rVV10": {"on_each_member's_sign": {"agree": 2, "disagree": 0}, "on_each_pair's_order": {"agree": 1, "disagree": 0}, "mean_difference": 1.0, "mean_absolute_difference_as_percent_of_the_mean_size": 40.6, "mean_absolute_difference_in_changes_between_members_as_percent_of_their_mean_size": 16.4}, "ωB97M-V on a cluster against r²SCAN+rVV10": {"on_each_member's_sign": {"agree": 2, "disagree": 0}, "on_each_pair's_order": {"agree": 1, "disagree": 0}, "mean_difference": -0.175, "mean_absolute_difference_as_percent_of_the_mean_size": 7.1, "mean_absolute_difference_in_changes_between_members_as_percent_of_their_mean_size": 1.6}}}]}